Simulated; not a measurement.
{"formula": "Ni", "space_group": "Fm-3m", "property": "the elastic constants, and the bulk, shear and Young's moduli", "method": {"name": "small strains, starting from the crystal as relaxed in BEEF-vdW", "program": "VASP 6.6.1", "run_in": "BEEF-vdW", "as_run": ["VASP strained the relaxed crystal, in BEEF-vdW."], "in_general": "The cell is strained slightly along each independent direction, its atoms are relaxed, and the elastic constants are read from the stresses, in the ground state's own method and magnetic order. The moduli are Hill's means for a dense polycrystal at 0 K. They say how a perfect crystal gives at first, and nothing of when it yields or breaks. Our DFT code, VASP or ABINIT gives the forces and stresses, and our own scripts fit the constants to them. Outside our DFT code they also relax the atoms, and they correct VASP's stress for its cutoff."}, "notes": ["VASP strained the relaxed crystal, in BEEF-vdW."], "structure": {"cell": {"a": 3.546}, "sites": [["Ni", "4a", 0, 0, 0]], "relaxed_in": "BEEF-vdW", "starting_structure": "a measured one from the Crystallography Open Database"}, "values": {"bulk_modulus_in_GPa": 182, "shear_modulus_in_GPa": 89, "Young's_modulus_in_GPa": 230}, "notes_on_the_results": {"notes": ["Elastic constants in GPa (atoms relaxed under strains of about 2%): C₁₁ = 256, C₁₂ = 145, C₄₄ = 122.", "A polycrystal, by Hill's mean: bulk modulus 182 GPa, shear modulus 89.2 GPa, Young's modulus 230 GPa, Poisson's ratio 0.29."]}, "run_times": {"this_calculation": ["The learned potential PET-OMat, finite-difference Hessian to precondition DFT's relaxation, 3 runs (1 atom): 1 to 2 s each on 4 vCPUs (Intel Xeon), summing to 4 s.", "VASP, BEEF-vdW relaxation in a fixed cell for the elastic constants, 3 runs (1 atom, 32×32×32 k-mesh, spin-polarised, 1 step): 72 s to 4.4 min each on 16 vCPUs (AMD EPYC), summing to 9.4 min.", "Together these used 2.5 vCPU-hours."]}}